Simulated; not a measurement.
{"formula": "MnCoZn", "space_group": "I4mm", "property": "magnetocrystalline anisotropy and orbital moments", "method": {"name": "r²SCAN with spin–orbit coupling, in the projected form, by second variation, summed by tetrahedra", "program": "dft", "known_error": "On 20 ferromagnetic metals in our tests, given their measured structures and orders, it had the measured easy direction for 16 and the anisotropy constant within a factor of two for 10, but another order can reverse its sign. r²SCAN has no unique form for spins that can tilt. On 60 random magnets with small cells, in the DFT code but with smearing, older PAW data and coarser k-meshes, the spin–orbit part in its multicollinear form, which we trust less, differed from the projected form's by a median of 21%, and had the other sign for 6. In the projected form, second variation came within 10% of self-consistent runs for 56 of the 58 of those that had both."}, "notes": ["These values belong to the calculated collinear order, which may well not be the real one, and another order would have others.", "The anisotropy is for 0 K, and includes the dipolar energy. We haven't tested the orbital moments against measurements.", "The remaining notes are on the crystal's structure and ground state.", "r²SCAN puts the magnetic metals Cr, Fe and Co too low in energy beside many of their compounds, so one that has been made can seem unstable, most of all where that element is among its competing phases.", "r²SCAN can give a metal moments that are too large, or that the real one lacks, and can choose the wrong order.", "r²SCAN's large moments on Mn made several metals' volumes over 5% too large in our tests."], "caution": "Some of these results are doubtful; see the notes after them.", "values": {"anisotropy_constant_MJ_per_m3": 0.17, "anisotropy_energy_meV_per_magnetic_atom": 0.02, "easy_axis": "c", "direction_is_clear_of_the_k_point_error": false, "spin_magnetisation_T": 1.49, "orbital_moments_μB": {"spins along c": {"Mn": 0.013, "Co": 0.051, "Zn": -0.002}, "spins along a": {"Mn": 0.013, "Co": 0.061, "Zn": -0.002}}}, "structure": {"cell": {"a": 2.955, "c": 8.606}, "sites": [["Mn", "2a", 0, 0, 0], ["Co", "2a", 0, 0, 0.3455], ["Zn", "2a", 0, 0, 0.6846]], "relaxed_in": "r²SCAN", "starting_structure": "a calculated one from the Alexandria database"}, "ground_state": {"method": "r²SCAN", "program": "dft", "energy_above_hull_meV_per_atom": 45, "magnetic_order": "ferromagnetic", "kind_of_order_is_decided_in_this_method": false}, "notes_on_the_results": {"notes": ["Spin–orbit coupling is added to the collinear state by second variation. In r²SCAN the spin moments within atomic spheres are Mn 3.44, Co 1.55, Zn −0.07 μB. The magnetic atoms are taken to be those of Mn and Co.", "The easy axis comes out as c. Spins at right angles to it, along a, cost 0.0198 meV per magnetic atom more, so K = 0.169 MJ/m³, to within about 0.105 from the k-points and how they are summed. K is too near its error, so which direction is easier isn't settled.", "In meV per magnetic atom, the energy along a less that along c is made of +0.050 from spin–orbit coupling in second variation with smearing, −0.001 from removing the smearing and −0.029 from the dipolar fields between the atoms (without a sample's shape). Half the change in each element's spin–orbit energy is Mn +0.023, Co +0.019, Zn +0.006. That splits what two elements cause together equally between them, and would add up to the first part if second order were exact.", "Orbital moments are means over a site's atoms, projected on orthogonalised (Löwdin) atomic orbitals, in second variation, and positive where parallel to the atom's spin.", "The anisotropy field 2|K|/M would be 0.285 T and the hardness 0.31, but no field, magnetic hardness or energy product is given as a value, since K's sign isn't settled.", "The dipolar part is summed over the spin density of the run without spin–orbit coupling. It leaves out each atom's field on itself, taking an atom to be all the points that lie nearest to it. With touching spheres as the atoms, it would be −0.028 meV per magnetic atom, in place of −0.029.", "In its projected form, r²SCAN sees the spin density only along the direction that is being tested, so a tilt of the spins away from that direction has no exchange field.", "The finest k-mesh has 30,375 points. The directions' energies are summed on it by tetrahedra, which have no smearing but converge more slowly with the k-mesh. The density, the spin and orbital moments and the elements' shares have a Gaussian smearing of 0.1 eV. The PAW data and the cutoff, of 561 eV, are the defaults of the DFT code.", "The remaining notes are on the crystal's structure and ground state.", "The magnetic order is undecided, since the lowest states are too close to rank with confidence."]}, "run_times": {"this_property": ["r²SCAN single point (3 atoms, 1,125 k-points, spin-polarised): 10 s on 4 vCPUs (Intel Xeon).", "NumPy and SciPy, dipolar sum over the spin density: 1 s on 4 vCPUs (Intel Xeon).", "r²SCAN single point with force-theorem magnetic anisotropy, continued from the converged state, 2 runs (3 atoms, 1,125 k-points, spin-polarised): 80 s (9,000-point k-mesh for the non-self-consistent bands) and 3.4 min (30,375-point k-mesh for the non-self-consistent bands) on 4 vCPUs (Intel Xeon).", "Together these used 20 vCPU-minutes."]}}